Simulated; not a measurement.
{"formula": "ThAs2", "space_group": "P4/nmm", "property": "surface energy and work function", "of": {"face": "(1 0 0)", "termination": "ThAs2, with ThAs2 at 2.05 Å beneath it as cut"}, "method": {"name": "r²SCAN on a slab", "program": "dft"}, "notes": ["The cut breaks 17.0 Th–As (2.99 to 3.18 Å) and 5.7 As–As (2.90 Å) bonds per nm², for the two new faces together.", "The slab is bare and stoichiometric. A learned potential (PET-OMat) chose its cut and starting positions, from which r²SCAN relaxed it.", "The values leave out spin–orbit coupling.", "The remaining notes are on the crystal's structure and ground state.", "A real form can lie above another if it is made at high pressure or temperature. DFT can also misrank two forms, as r²SCAN puts rutile above anatase, and hcp Co above bcc."], "caution": "Some of these results are doubtful; see the notes after them.", "structure": {"origin_choice": 2, "cell": {"a": 4.107, "c": 8.612}, "sites": [["Th", "2c", 0.25, 0.25, 0.282], ["As", "2a", 0.75, 0.25, 0], ["As", "2c", 0.25, 0.25, 0.637]], "relaxed_in": "r²SCAN", "starting_structure": "a measured one from the Crystallography Open Database", "slab": {"atoms": 24, "thickness_A": 16.4, "surface_cell": {"a": 4.11, "b": 8.61, "gamma": 90.0}}}, "values": {"surface_energy_J_per_m2": null, "work_function_eV": null}, "ground_state": {"method": "r²SCAN", "program": "dft", "energy_above_hull_meV_per_atom": 14, "magnetic_order": "none"}, "notes_on_the_results": {"notes": ["More than 3.5 Å below the face, neighbouring atoms move 0.5 Å against each other as the slab relaxes, so it may no longer be a piece of this crystal. So its figures are unreliable, and none is given as a value.", "The remaining notes are on the crystal's structure and ground state.", "The crystal lies 14 meV per atom above another structure of this formula, one built by analogy with a form of ThP₂, in space group Pnma."], "on_the_method": {"known_error": "None applies, since it gives no value."}}, "run_times": {"this_property": ["The learned potential PET-OMat, first guess at the structure, which DFT may not use (6 atoms): 8 s on 4 vCPUs (AMD EPYC).", "The learned potential PET-OMat, screening and relaxations of candidate slabs, 3 runs (at most 112 atoms): from 38 s (1 face) to 1.7 min (12 faces) on 16 vCPUs, summing to 3.0 min.", "r²SCAN relaxation in a fixed cell, 4 runs (cell with vacuum): from 8 s (12 atoms, 81 k-points, 4 steps) to 5.0 min (48 atoms, 25 k-points, 6 steps) on 16 vCPUs, summing to 7.6 min.", "r²SCAN single point, 4 runs: from 21 s (6 atoms, 1,568 k-points) to 82 s (6 atoms, 1,512 k-points) on 4 vCPUs, summing to 3.5 min.", "r²SCAN single point, 4 runs: from 14 s (12 atoms, 784 k-points) to 2.2 min (48 atoms, 49 k-points, cell with vacuum) on 16 vCPUs (AMD EPYC), summing to 3.5 min.", "Together these used 4.0 vCPU-hours.", "These runs were for 4 cuts of its faces together."]}}